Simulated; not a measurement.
{"formula": "W4O10(PO4)", "space_group": "P2_12_12_1", "property": "surface energy and work function", "of": {"face": "(0 1 0)", "terminations": ["WO5 (out of W3O9), with W2O10P2 at 1.02 Å beneath it as cut", "W2O4 (out of W3O9), with W3O9 at 1.05 Å and W2O10P2 at 2.14 Å beneath it as cut"]}, "method": {"name": "r²SCAN on a slab", "program": "dft", "known_error": "In our r²SCAN tests, work functions were 0.2 eV too low on average and up to 0.7 (37 faces of 16 crystals), and five elements' mean surface energies within 21% of measurement; compounds' are untested."}, "notes": ["The surface stress is rough: in our test on one face of a metal, it went from 0.8 to 1.9 N/m with the mesh and the thickness.", "The cut shares one plane's atoms unevenly between the two sides, and a face that ends in a whole plane can have very different values.", "The cut breaks 11.3 W–O (1.82 to 2.03 Å) bonds per nm², for the two new faces together.", "The slab's two sides differ, so its energy and stress are their means, and any pair of numbers is in the order of the terminations.", "The slab's atoms weren't shaken in DFT, so any distortion that orders the orbitals at the face may have been missed. In our tests with a U on six faces whose ions have a choice of orbitals, shaking lowered two surface energies, by 12 and 23%.", "The slab is bare and stoichiometric. A learned potential (PET-OMat) chose its cut and starting positions, from which r²SCAN relaxed it, with its middle held. A reconstruction may have been missed, and no other thickness was tried.", "The values leave out spin–orbit coupling."], "caution": "Some of these results are doubtful; see the notes after them.", "structure": {"cell": {"a": 5.322, "b": 6.578, "c": 29.823}, "sites": [["W", "4a", 0.2423, 0.0722, 0.3721], ["W", "4a", 0.2443, 0.413, 0.4744], ["W", "4a", 0.2454, 0.09, 0.6783], ["W", "4a", 0.2464, 0.7552, 0.5754], ["P", "4a", 0.2358, 0.7174, 0.2866], ["O", "4a", 0.0159, 0.2624, 0.3392], ["O", "4a", 0.0201, 0.2703, 0.6555], ["O", "4a", 0.0177, 0.1118, 0.2079], ["O", "4a", 0.0215, 0.9343, 0.549], ["O", "4a", 0.0223, 0.6018, 0.4455], ["O", "4a", 0.033, 0.1036, 0.8975], ["O", "4a", 0.0324, 0.768, 0.0027], ["O", "4a", 0.0328, 0.4314, 0.108], ["O", "4a", 0.0462, 0.4227, 0.7984], ["O", "4a", 0.2363, 0.2213, 0.7373], ["O", "4a", 0.2464, 0.9253, 0.6292], ["O", "4a", 0.2443, 0.5813, 0.5263], ["O", "4a", 0.244, 0.2467, 0.4205], ["O", "4a", 0.2553, 0.0899, 0.8155]], "relaxed_in": "r²SCAN", "starting_structure": "a measured one from the Crystallography Open Database", "slab": {"atoms": 152, "thickness_A": 13.2, "surface_cell": {"a": 5.32, "b": 29.82, "gamma": 90.0}}}, "values": {"mean_surface_energy_J_per_m2": 1.82, "work_function_eV": [7.33, 6.09], "mean_tensile_surface_stress_averaged_over_directions_N_per_m": -1.7, "outer_atoms_move_out_from_slab_middle_A": [{"O": {"least": -1.5, "greatest": 0.42}, "W": -0.55}, {"O": {"least": -0.52, "greatest": 0.4}, "W": {"least": -0.68, "greatest": -0.54}}]}, "ground_state": {"method": "r²SCAN", "program": "dft", "energy_above_hull_meV_per_atom": 0, "magnetic_order": "none"}, "notes_on_the_results": {"notes": ["Relaxing forms new O–O bonds of 1.40 Å.", "It moves O atoms by up to 1.8 Å, so the values are of a face that has rearranged, and may no longer end as it was cut.", "In r²SCAN+U (U = 3 eV on W) the crystal is a metal. Here it's relaxed and cut without the U, which our slabs keep only for closed shells, or for magnets with a clear gap. The slab's d or f electrons may still have settled in other orbitals than the crystal's, which isn't checked directly.", "Another cut of this face gives 1.87 J/m², as the mean of its two sides.", "The remaining notes are on the crystal's structure and ground state.", "The ground state's Fermi level lies about 0.4 eV above a gap of about 1.5 eV, with 4 electrons between them for every 76 atoms."]}, "run_times": {"this_property": ["The learned potential PET-OMat, first guess at the structure, which DFT may not use (76 atoms): 20 s on 4 vCPUs (AMD EPYC).", "The learned potential PET-OMat, screening and relaxations of candidate slabs, 6 runs: from 9 s (at most 112 atoms) to 34 min (at most 200 atoms, 6 faces) on 16 vCPUs, summing to 62 min.", "r²SCAN relaxation in a fixed cell, 4 runs (cell with vacuum): from 5.2 min (76 atoms, 42 k-points, 9 steps) to 40 min (152 atoms, 14 k-points, 16 steps) on 16 vCPUs (Intel Xeon), summing to 91 min.", "r²SCAN single point, 7 runs: from 4.0 min (76 atoms, 99 k-points, cell with vacuum) to 21 min (152 atoms, 22 k-points, cell with vacuum) on 16 vCPUs (Intel Xeon), summing to 63 min.", "Together these used 57 vCPU-hours.", "These runs were for 4 cuts of its faces together."]}}